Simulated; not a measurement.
{"formula": "SrY5Bi6", "space_group": "C2/m", "property": "orbital make-up of the electronic states", "method": {"name": "r²SCAN+rVV10, with Löwdin's projections of the states", "program": "our DFT code", "known_error": "In our tests on 61 crystals, our DFT code and VASP agreed within 0.05 eV on a centre and 1 point on a share nine times in ten, but another choice of orbitals often changes a share by 10 to 60% of itself, and typically moves a centre by 0.1 eV, or by 0.3 for an early metal's d and 0.7 for a metal's p."}, "notes": ["Our DFT code projects the states on free atoms' orbitals, made orthogonal by Löwdin's method, and our own script averages over energy, so counts and shares are approximate.", "A shell's centre is the mean energy of the middle 80% of its filled states, over all its element's atoms, and its marks are the means around their 10% and 90% points. Its count includes its share of the bonds, so a formally empty shell has one too.", "Energies are from the Fermi level, and states are counted down to −17 eV. A shell may have gaps between its marks, so its centre is a mean and needn't be a level. Weight in a distant band can pull a mark far out, and the centre too.", "Densities of states are of both spins, and are converged to about 5%, except beside narrow peaks and in dips. Those at the Fermi level are averaged over about 0.1 eV, so beside a steep edge they take in its tail.", "The rest of the states lies in shells that aren't named, such as most elements' outer s, or in no orbital, as between the atoms. Most metals' empty p shells aren't projected on, so their neighbours' counts and shares take in part of that weight.", "The empty d shell of Sr is projected on for the shares, and not for the counts.", "The d shells of Sr and Y are wide enough to take in part of the neighbours' states, so their weight in the filled states and at the Fermi level can be too high.", "These states are calculated without spin–orbit coupling, which would split Bi 6p."], "values": {"filled_shells": {"Y 4d": {"electrons_per_atom": 1.9, "centre_eV": null, "lower_mark_eV": null, "upper_mark_eV": -0.6}, "Bi 6s": {"electrons_per_atom": 1.6, "centre_eV": -10.2, "lower_mark_eV": -10.6, "upper_mark_eV": -9.7}, "Bi 6p": {"electrons_per_atom": 4.0, "centre_eV": -1.63, "lower_mark_eV": -3.0, "upper_mark_eV": -0.5}}, "states_at_the_fermi_level_per_eV_per_atom": 0.21, "mean_states_per_eV_per_atom_in_ranges_from_the_fermi_level": {"−1.5 to 0 eV": 1.03, "−0.3 to 0 eV": 0.35, "0 to 0.3 eV": 0.16, "0 to 1.5 eV": 0.15}, "shares_at_the_fermi_level_percent": {"Bi 6p": 66, "Y 4d": 27, "Sr 4d": 5, "the rest": 2}, "states_at_the_fermi_level_per_eV_per_atom_of_its_element": {"Sr 4d": 0.13, "Y 4d": 0.14, "Bi 6s": 0.002, "Bi 6p": 0.28}}, "structure": {"cell": {"a": 7.792, "b": 13.507, "c": 7.799, "beta": 109.57}, "sites": [["Sr", "2a", 0, 0, 0], ["Y", "2d", 0, 0.5, 0.5], ["Y", "4g", 0, 0.3319, 0], ["Y", "4h", 0, 0.1624, 0.5], ["Bi", "4i", 0.2598, 0, 0.7467], ["Bi", "8j", 0.2419, 0.328, 0.7429]], "relaxed_in": "r²SCAN+rVV10", "starting_structure": "a calculated one from the Alexandria database"}, "ground_state": {"method": "r²SCAN+rVV10", "program": "our DFT code", "energy_above_hull_meV_per_atom": 25, "magnetic_order": "none"}, "notes_on_the_results": {"notes": ["Part of Y 4d lies far down, among the s bands, which pull its lower mark down to −7.4 eV, and can pull its centre too, which comes out at −1.79 eV, so neither is given as a value.", "Within 1.5 eV of the Fermi level the density of states, per eV and atom and averaged over about 0.1 eV, is highest (1.92) at −1.25 eV. It stays above half of that from −1.63 to −0.73 eV, which reaches beyond those 1.5 eV. Within 1.5 eV of the Fermi level it is lowest (0.076) at +0.55 eV."]}, "run_times": {"this_property": ["Our DFT code, r²SCAN+rVV10 single point with density of states, 2 runs (12 atoms, 180 k-points, 900-point k-mesh for the density of states): 59 to 64 s each on 16 vCPUs (AMD EPYC).", "Of these, the runs added for the analysis of the shells (methods run: r²SCAN+rVV10) used 16 vCPU-minutes.", "Of these, the runs added for the analysis of the Fermi level (methods run: r²SCAN+rVV10) used 17 vCPU-minutes.", "A calculation may also rest on runs that weren't added for it."]}}